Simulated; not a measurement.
{"formula": "Mn4Al11", "space_group": "P-1", "property": "magnetic moments under pressure", "method": {"name": "r²SCAN, from cells of slightly less and more volume with the shape and atoms relaxed, at 0 K", "program": "dft", "known_error": "In our tests of r²SCAN on three strongly magnetic metals, the net moment's fall with pressure was within 12% of the measured one in two of them, but three times too small in YFe₂, and in 29 crystals whose d ln m/d ln V was 1 or more, another meta-GGA found no magnetic order in half, and typically differed by a factor of two in the rest."}, "notes": ["The remaining notes are on the crystal's structure and ground state.", "r²SCAN can give a metal moments that are too large, or that the real one lacks, and can choose the wrong order."], "structure": {"cell": {"a": 5.006, "b": 5.099, "c": 8.804, "alpha": 74.71, "beta": 87.98, "gamma": 79.9}, "sites": [["Mn", "2i", 0.3235, 0.8636, 0.5968], ["Mn", "2i", 0.3372, 0.6108, 0.1287], ["Al", "1a", 0, 0, 0], ["Al", "2i", 0.0659, 0.8442, 0.3179], ["Al", "2i", 0.154, 0.541, 0.8735], ["Al", "2i", 0.1602, 0.3003, 0.3778], ["Al", "2i", 0.4142, 0.3419, 0.6314], ["Al", "2i", 0.4764, 0.1054, 0.1274]], "relaxed_in": "r²SCAN", "starting_structure": "a measured one from the Crystallography Open Database"}, "values": {"log_moment_slope_with_log_volume": 3.55, "hydrostatic_bulk_modulus_GPa": 92.5}, "ground_state": {"method": "r²SCAN", "program": "dft", "energy_above_hull_meV_per_atom": 9, "magnetic_order": "ferrimagnetic"}, "notes_on_the_results": {"notes": ["With 2% less and more volume (steps of 0.02 in ln V), and the shape and atoms relaxed, in the same magnetic order, the pressure changes by +1.96 and −1.73 GPa, which is a bulk modulus of 92.5 GPa. Each 1% of volume changes a by 0.35%, b by 0.34% and c by 0.34%, and the angles too.", "The integral of the spin density's size, which is 0.72 μB per atom, changes by −7.12% when squeezed and by +7.07% when stretched, so d ln m/d ln V is 3.55. The net moment changes by +0.141 and −0.149 μB per formula unit."]}, "run_times": {"this_property": ["r²SCAN relaxation in a fixed cell, 9 runs (15 atoms, 450 k-points, spin-polarised): from 68 s (2 steps) to 7.9 min (5 steps) on 16 vCPUs (AMD EPYC), summing to 31 min."]}}